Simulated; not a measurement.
{"formula": "C13H13NO2", "space_group": "P2_1", "property": "electric field gradients and quadrupole couplings", "method": {"name": "r²SCAN+rVV10", "program": "dft", "known_error": "In our tests on 74 crystals, 83 quadrupole couplings of various elements lay typically 10% from the measured ones, and within 25% four times in five, though small ones can be far off."}, "notes": ["The gradients are for atoms at rest. Vzz is the tensor's principal value of largest size. A coupling is the size of eQVzz/h, for the isotope's tabulated quadrupole moment Q (Stone, IAEA, INDC(NDS)-0833, 2021). A site's number counts its element's sites in the structure's order.", "Our tests had no ²H, and no ¹⁴N in a molecule. Where water or a CH₃, NH₃ or NH₄ group turns, a measured coupling is an average, and can be far smaller.", "The remaining notes are on the crystal's structure and ground state.", "In a crystal of molecules, the gap in r²SCAN+rVV10 was typically 35 to 45% narrower than by G₀W₀ in our tests."], "caution": "Some of these results are doubtful; see the notes after them.", "values": {"sites": {"C1": {"Vzz_1e21_V_per_m2": 2.53, "asymmetry": 0.21}, "C2": {"Vzz_1e21_V_per_m2": -3.29, "asymmetry": 0.98}, "C3": {"Vzz_1e21_V_per_m2": 2.62, "asymmetry": 0.11}, "C4": {"Vzz_1e21_V_per_m2": 2.45, "asymmetry": 0.13}, "C5": {"Vzz_1e21_V_per_m2": 2.27, "asymmetry": 0.14}, "C6": {"Vzz_1e21_V_per_m2": 2.01, "asymmetry": 0.12}, "C7": {"Vzz_1e21_V_per_m2": -3.41, "asymmetry": 0.68}, "C8": {"Vzz_1e21_V_per_m2": -3.35, "asymmetry": 0.26}, "C9": {"Vzz_1e21_V_per_m2": 1.81, "asymmetry": 0.28}, "C10": {"Vzz_1e21_V_per_m2": 2.33, "asymmetry": 0.17}, "C11": {"Vzz_1e21_V_per_m2": -2.7, "asymmetry": 0.75}, "C12": {"Vzz_1e21_V_per_m2": 2.02, "asymmetry": 0.14}, "C13": {"Vzz_1e21_V_per_m2": 4.47, "asymmetry": 0.06}, "H1": {"Vzz_1e21_V_per_m2": 2.87, "asymmetry": 0.06, "isotope": "2H", "quadrupole_coupling_size_MHz": 0.198, "highest_NQR_line_MHz": 0.152}, "H2": {"Vzz_1e21_V_per_m2": 2.86, "asymmetry": 0.06, "isotope": "2H", "quadrupole_coupling_size_MHz": 0.198, "highest_NQR_line_MHz": 0.151}, "H3": {"Vzz_1e21_V_per_m2": 2.88, "asymmetry": 0.07, "isotope": "2H", "quadrupole_coupling_size_MHz": 0.199, "highest_NQR_line_MHz": 0.153}, "H4": {"Vzz_1e21_V_per_m2": 2.86, "asymmetry": 0.07, "isotope": "2H", "quadrupole_coupling_size_MHz": 0.197, "highest_NQR_line_MHz": 0.151}, "H5": {"Vzz_1e21_V_per_m2": 2.91, "asymmetry": 0.08, "isotope": "2H", "quadrupole_coupling_size_MHz": 0.201, "highest_NQR_line_MHz": 0.155}, "H6": {"Vzz_1e21_V_per_m2": 2.67, "asymmetry": 0.08, "isotope": "2H", "quadrupole_coupling_size_MHz": 0.185, "highest_NQR_line_MHz": 0.142}, "H7": {"Vzz_1e21_V_per_m2": 2.91, "asymmetry": 0.06, "isotope": "2H", "quadrupole_coupling_size_MHz": 0.201, "highest_NQR_line_MHz": 0.154}, "H8": {"Vzz_1e21_V_per_m2": 2.76, "asymmetry": 0.09, "isotope": "2H", "quadrupole_coupling_size_MHz": 0.191, "highest_NQR_line_MHz": 0.148}, "H9": {"Vzz_1e21_V_per_m2": 2.91, "asymmetry": 0.09, "isotope": "2H", "quadrupole_coupling_size_MHz": 0.201, "highest_NQR_line_MHz": 0.155}, "H10": {"Vzz_1e21_V_per_m2": 2.92, "asymmetry": 0.09, "isotope": "2H", "quadrupole_coupling_size_MHz": 0.201, "highest_NQR_line_MHz": 0.156}, "H11": {"Vzz_1e21_V_per_m2": 3.43, "asymmetry": 0.17, "isotope": "2H", "quadrupole_coupling_size_MHz": 0.237, "highest_NQR_line_MHz": 0.188}, "H12": {"Vzz_1e21_V_per_m2": 2.65, "asymmetry": 0.08, "isotope": "2H", "quadrupole_coupling_size_MHz": 0.183, "highest_NQR_line_MHz": 0.141}, "H13": {"Vzz_1e21_V_per_m2": 3.23, "asymmetry": 0.18, "isotope": "2H", "quadrupole_coupling_size_MHz": 0.223, "highest_NQR_line_MHz": 0.177}, "O1": {"Vzz_1e21_V_per_m2": 17.9, "asymmetry": 1.0, "isotope": "17O", "quadrupole_coupling_size_MHz": 11.1, "highest_NQR_line_MHz": 2.93}, "O2": {"Vzz_1e21_V_per_m2": 17.3, "asymmetry": 0.75, "isotope": "17O", "quadrupole_coupling_size_MHz": 10.7, "highest_NQR_line_MHz": 2.96}, "N": {"Vzz_1e21_V_per_m2": -8.21, "asymmetry": 0.32, "Vzz_axis": "at 73° to the line to its nearest atom, an H", "isotope": "14N", "quadrupole_coupling_size_MHz": 4.06, "highest_NQR_line_MHz": 3.37}}}, "structure": {"cell": {"a": 7.421, "b": 5.331, "c": 13.359, "beta": 94.79}, "sites": [["C", "2a", 0.009, 0, 0.106], ["C", "2a", 0.0164, 0.2946, 0.833], ["C", "2a", 0.1236, 0.6268, 0.1912], ["C", "2a", 0.1277, 0.4481, 0.6385], ["C", "2a", 0.154, 0.4523, 0.537], ["C", "2a", 0.1768, 0.0389, 0.0697], ["C", "2a", 0.2023, 0.2542, 0.6985], ["C", "2a", 0.2532, 0.2627, 0.4948], ["C", "2a", 0.2908, 0.6659, 0.1547], ["C", "2a", 0.3021, 0.0669, 0.6571], ["C", "2a", 0.3208, 0.8747, 0.0946], ["C", "2a", 0.3286, 0.0701, 0.5551], ["C", "2a", 0.3537, 0.0774, 0.3479], ["H", "2a", 0.0498, 0.595, 0.6708], ["H", "2a", 0.1008, 0.6308, 0.9128], ["H", "2a", 0.1019, 0.4676, 0.2392], ["H", "2a", 0.0968, 0.6008, 0.4889], ["H", "2a", 0.1977, 0.2023, 0.0239], ["H", "2a", 0.2859, 0.8997, 0.361], ["H", "2a", 0.3573, 0.9161, 0.7047], ["H", "2a", 0.3413, 0.1175, 0.2678], ["H", "2a", 0.4006, 0.5352, 0.1734], ["H", "2a", 0.4051, 0.9211, 0.5238], ["H", "2a", 0.4046, 0.3561, 0.8953], ["H", "2a", 0.4964, 0.0624, 0.3754], ["H", "2a", 0.5058, 0.0901, 0.0306], ["O", "2a", 0.1876, 0.2486, 0.8013], ["O", "2a", 0.2676, 0.2806, 0.3942], ["N", "2a", 0.4888, 0.9137, 0.0578]], "relaxed_in": "r²SCAN+rVV10", "starting_structure": "a measured one from the Crystallography Open Database"}, "ground_state": {"method": "r²SCAN+rVV10", "program": "dft", "energy_above_hull_meV_per_atom": 205, "magnetic_order": "none"}, "notes_on_the_results": {"notes": ["By Löwdin's projections, N's p orbital along the axis of Vzz holds 1.71 electrons, and the two across it 1.27 each on average. These counts move charge from anions to cations, so they compare only between sites with like neighbours, and to about 0.03 electron. In our tests such counts followed large changes of a gradient, but not always those of about 10%.", "Where the asymmetry is near 1, Vzz's sign and axis say little."]}, "run_times": {"this_property": ["r²SCAN+rVV10 single point with electric field gradients (58 atoms, 80 k-points): 18 s on 16 vCPUs (AMD EPYC).", "r²SCAN+rVV10 single point (58 atoms, 80 k-points): 46 s on 16 vCPUs (AMD EPYC).", "Together these used 17 vCPU-minutes."]}}